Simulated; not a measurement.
{"formula": "CrRu2Ir5", "space_group": "Fmm2", "property": "magnetocrystalline anisotropy and orbital moments", "method": {"name": "r²SCAN with spin–orbit coupling, in the projected form, by second variation, summed by tetrahedra", "program": "dft", "known_error": "On 20 ferromagnetic metals in our tests, given their measured structures and orders, it had the measured easy direction for 16 and the anisotropy constant within a factor of two for 10, but another order can reverse its sign. r²SCAN has no unique form for spins that can tilt. On 60 random magnets with small cells, in the DFT code but with smearing, older PAW data and coarser k-meshes, the spin–orbit part in its multicollinear form, which we trust less, differed from the projected form's by a median of 21%, and had the other sign for 6. In the projected form, second variation came within 10% of self-consistent runs for 56 of the 58 of those that had both."}, "notes": ["In the calculated order, spins are opposed in all of the Cr–Cr pairs at 5.11 Å and in none at 5.43 Å. The real crystal's pattern can be another.", "With so heavy an element, second variation can be a third off a self-consistent result.", "The anisotropy is for 0 K, and includes the dipolar energy. We haven't tested the orbital moments against measurements.", "An element's sites are numbered as they come in the structure.", "The remaining notes are on the crystal's structure and ground state.", "r²SCAN puts the magnetic metals Cr, Fe and Co too low in energy beside many of their compounds, so one that has been made can seem unstable, most of all where that element is among its competing phases.", "r²SCAN can give a metal moments that are too large, or that the real one lacks, and can choose the wrong order."], "structure": {"cell": {"a": 5.43, "b": 8.661, "c": 9.416}, "sites": [["Cr", "4a", 0, 0, 0], ["Ru", "8c", 0, 0.2503, 0.1666], ["Ir", "4a", 0, 0, 0.5014], ["Ir", "8b", 0.25, 0.25, 0.4174], ["Ir", "8d", 0.2491, 0, 0.7483]], "relaxed_in": "r²SCAN", "starting_structure": "a calculated one from the Alexandria database"}, "values": {"anisotropy_constant_MJ_per_m3": 1.26, "anisotropy_energy_meV_per_magnetic_atom": 0.87, "easy_axis": "c", "hard_axis": "b", "direction_is_clear_of_the_k_point_error": true, "orbital_moments_μB": {"spins along c": {"Cr": 0.083, "Ru": 0.024, "Ir1": 0.053, "Ir3": 0.012}, "spins along a": {"Cr": 0.058, "Ru": 0.023, "Ir1": 0.029, "Ir3": 0.026}}}, "ground_state": {"method": "r²SCAN", "program": "dft", "energy_above_hull_meV_per_atom": 33, "magnetic_order": "antiferromagnetic"}, "notes_on_the_results": {"notes": ["Spin–orbit coupling is added to the collinear state by second variation. In r²SCAN the spin moments within atomic spheres are Cr ±2.43, Ru ±0.27, Ir1 ±0.09 μB.", "The easiest direction is c. Spins along a cost 0.87 meV per magnetic atom more, and along b, the hardest, 1.07. The barrier between the first two is K = 1.26 MJ/m³, to within about 0.14 from the k-points and how they are summed.", "In meV per magnetic atom, the energy along a less that along c is made of +0.96 from spin–orbit coupling in second variation with smearing, −0.10 from removing the smearing and +0.00 from the dipolar fields between the atoms (without a sample's shape). Half the change in each element's spin–orbit energy is Cr −0.27, Ru +0.62, Ir +0.38. That splits what two elements cause together equally between them, and would add up to the first part if second order were exact.", "Orbital moments are means over a site's atoms, projected on orthogonalised (Löwdin) atomic orbitals, in second variation, and positive where parallel to the atom's spin.", "The dipolar part is summed over the spin density of the run without spin–orbit coupling. It leaves out each atom's field on itself, taking an atom to be all the points that lie nearest to it.", "In its projected form, r²SCAN sees the spin density only along the direction that is being tested, so a tilt of the spins away from that direction has no exchange field.", "The finest k-mesh has 6,615 points. The directions' energies are summed on it by tetrahedra, which have no smearing but converge more slowly with the k-mesh. The density, the spin and orbital moments and the elements' shares have a Gaussian smearing of 0.1 eV. The PAW data and the cutoff, of 627 eV, are the defaults of the DFT code."]}, "run_times": {"this_property": ["r²SCAN single point (16 atoms, 245 k-points, spin-polarised): 31 s on 16 vCPUs (Intel Xeon).", "NumPy and SciPy, dipolar sum over the spin density: 4 s on 16 vCPUs (Intel Xeon).", "r²SCAN single point with force-theorem magnetic anisotropy, continued from the converged state, 2 runs (16 atoms, 245 k-points, spin-polarised): 7.0 min (1,960-point k-mesh for the non-self-consistent bands) and 17 min (6,615-point k-mesh for the non-self-consistent bands) on 16 vCPUs (Intel Xeon).", "Together these used 6.4 vCPU-hours."]}}